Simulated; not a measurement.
{"formula": "AlN", "space_group": "P6_3mc", "property": "a dopant's or impurity's charge states, levels and formation energy", "of": {"defect": "Sn on Al's site"}, "series": ["Guests on Al's site in AlN (P6_3mc)", "Sn on Al's site in different crystals"], "results": {"r²SCAN": {"method": {"name": "r²SCAN supercell at one k-point, searched from several starting structures in PBEsol, corrected for its size, and set against HSE06's band edges, with the energies of the states that are stable or nearly so from a larger supercell of 156 atoms", "program": "VASP 6.6.1 for the supercells and the alignment of the band edges, and our DFT code for the host's permittivities, gap in HSE06 and competing phases, with our own scripts for the search, the relaxations and the size correction", "known_error": "As it's run here, 16 levels of single donors were 0.12 eV from measured ones on average, or 39% of their mean depth. It gave no value for 4 more, which may be the harder ones. The tests of the method as it's run here weren't blind: the calculation, and our rules for which values count, were refined after results on those cases had been seen, though nothing was fitted to them. With earlier builds and no larger supercell, a blind test missed our pass mark on 20 donors, whose depths were 0.15 eV from measured ones on average (75% of the mean depth). Formation energies were checked only for 8 interstitial 3d metals in Si, and were 0.43 eV (16%) from measured ones on average, and mostly too low.", "formation_energies": "They are VASP's, all lowered by 0.07 eV, which is our DFT code's difference from it on single points at a charge of +1, each with its own elements. That is because VASP's PAW files here are lighter."}, "values": {"host_band_gap_in_HSE06_eV": 5.6, "stable_charges": [1, -1], "transition_levels": [{"charges": "+1/-1", "above_valence_band_eV": 4.56, "below_conduction_band_eV": 1.04}], "formation_energy_with_fermi_level_at_valence_band_top_eV": {"+1": -0.73, "0": 3.98, "-1": 8.4, "-2": 14.34, "-3": 20.35}, "formation_energy_with_fermi_level_in_mid_gap_eV": 2.07, "growth_for_these_energies": {"favours_the_defect": "most", "chemical_potentials_from_elements_at_0_K_eV": {"Sn": 0.0, "Al": -2.23}, "in_equilibrium_with": ["N₂ gas at 1000 K and 1 bar", "elemental Sn"]}, "capture_of_a_carrier": {"charge_before": -1, "captures": "hole", "zero_phonon_line_eV": 4.41, "relaxation_energy_eV": 1.09, "mean_phonon_energy_meV": 63, "huang_rhys_factor": 17.4, "classical_barrier_to_nonradiative_capture_eV": 2.54, "emission_peak_if_radiative_eV": 3.32, "emission_width_at_300_K_eV": 0.67}}, "bader_charges": {"method": "Bader's partition of r²SCAN's density in our DFT code, on VASP's structures and spins, in units of e. They are usually much smaller than formal charges.", "by_the_cell's_charge": {"+1": {"guest": 2.06, "atom_that_it_replaces": 2.5, "nearest_neighbours": [{"element": "N", "count": 4, "mean_charge": -2.21, "in_the_perfect_crystal": -2.5}]}, "−1": {"guest": 1.06, "atom_that_it_replaces": 2.5, "nearest_neighbours": [{"element": "N", "count": 3, "mean_charge": -2.29, "in_the_perfect_crystal": -2.5}]}}}, "second_code": {"method": "Our DFT code repeated the stable states in r²SCAN as single points on VASP's structures and spins, with its own PAW files and its own energies of the elements. It then searched each for a lower electronic state, with the spin free and the atoms held. The structures, the band edges, any change in a larger supercell and any hydrogen-like estimate are taken from the first calculation, so those aren't checked.", "levels_above_valence_band": {"(+1/−1)": {"VASP_eV": 4.56, "dft_eV": 4.56, "difference_as_percent_of_the_gap": 0.0}}, "formation_energy_from_the_elements_in_mid_gap": {"VASP_eV": 4.37, "dft_eV": 4.3, "difference_as_percent": -1.7}, "search_by_charge": {"+1": "It found no state more than 0.05 eV lower.", "−1": "It found no state more than 0.05 eV lower."}}, "g0w0": {"method": "Our DFT code ran G₀W₀ from r²SCAN, without spin–orbit coupling, on the host's own cell, with a k-mesh of 5×5×3, and on the defect's closed shells, with the supercell's 64 sites and one k-point. A closed shell's quasiparticle gives the level with the atoms held, and our own code corrects that for the cell's size, taking its charge as a point. VASP's energy of the relaxation that follows is added where an electron leaves, and subtracted where one arrives. A level that takes several electrons at once is the mean of its steps. These levels weren't converged in the cell's size or checked against measurements, and a d or f level can depend strongly on the functional from which G₀W₀ starts.", "host's_gap_eV": 6.4, "levels": {"(+1/−1)": {"r²SCAN's_level_as_percent_of_HSE06's_gap": 82, "G₀W₀'s_level_above_its_valence_band_eV": 4.84, "as_percent_of_its_gap": 76, "steps": [{"from_charge": 1, "to_charge": 0, "G₀W₀'s_level_with_the_atoms_held_eV": 5.85, "r²SCAN's_relaxation_energy_eV": 0.77, "change_in_a_larger_supercell_eV": 0.01}, {"from_charge": -1, "to_charge": 0, "G₀W₀'s_level_with_the_atoms_held_eV": 3.39, "r²SCAN's_relaxation_energy_eV": 1.09, "change_in_a_larger_supercell_eV": 0.12}]}}}}, "HSE06": {"method": {"name": "HSE06 supercell at one k-point, with the atoms relaxed from where r²SCAN left them after a search in PBEsol, and corrected for its size, with r²SCAN's changes of energy in a larger supercell of 156 atoms", "program": "Our DFT code, after the semilocal runs in VASP 6.6.1, with our own scripts for the search, the relaxations and the size correction", "known_error": "As it's run here, 19 levels of single donors were 0.10 eV from measured ones on average, or 32% of their mean depth. It gave no value for 1 more, which may be the harder ones. The tests of the method as it's run here weren't blind: the calculation, and our rules for which values count, were refined after results on those cases had been seen, though nothing was fitted to them. With an earlier build of VASP, no larger supercell and the atoms held, a blind test missed our pass mark on 20 donors, whose depths were 0.13 eV from measured ones on average (59% of the mean depth)."}, "values": {"host_band_gap_eV": 5.6, "stable_charges": [1, -1], "transition_levels": [{"charges": "+1/-1", "above_valence_band_eV": 4.5, "below_conduction_band_eV": 1.1}]}}, "DD-RSH-CAM": {"method": {"name": "DD-RSH-CAM supercell at one k-point, with the atoms relaxed from where r²SCAN left them after a search in PBEsol, and corrected for its size, with r²SCAN's changes of energy in a larger supercell of 156 atoms", "program": "Our DFT code, after the semilocal runs in VASP 6.6.1, with our own scripts for the search, the relaxations and the size correction", "known_error": "As it's run here, 20 levels of single donors were 0.15 eV from measured ones on average, or 50% of their mean depth, and mostly too deep. The tests of the method as it's run here weren't blind: the calculation, and our rules for which values count, were refined after results on those cases had been seen, though nothing was fitted to them. With an earlier build of VASP, no larger supercell and the atoms held, a blind test missed our pass mark on 17 donors, whose depths were 0.19 eV from measured ones on average (79% of the mean depth)."}, "values": {"host_band_gap_eV": 6.4, "stable_charges": [1, -1], "transition_levels": [{"charges": "+1/-1", "above_valence_band_eV": 5.16, "below_conduction_band_eV": 1.23}]}}}, "formation_energy_from_the_elements_in_mid_gap": {"about": "The guest comes from its element at 0 K, and any atom that it replaces returns to its own, so no compound limits their chemical potentials. The Fermi level is in the middle of HSE06's gap, and each method has its own lowest charge there. The elements have r²SCAN's structures and magnetic orders in each method, but for weak moments and moves worth under 0.05 eV, and any change that r²SCAN found in a larger supercell is added in each. Unless it's noted otherwise, the r²SCAN and rev-vdW-DF2 values are VASP's, shifted by our DFT code's difference from it on single points in r²SCAN. The HSE06 value comes from the same code and supercells as its levels, with no dispersion forces. The rev-vdW-DF2 value comes from single points in VASP on r²SCAN's structures and spins, at each charge within 0.5 eV of the lowest in r²SCAN. HSE06's and rev-vdW-DF2's formation energies haven't been checked against measurements.", "r²SCAN": {"program": "VASP, shifted towards our DFT code", "charge": 1, "energy_eV": 4.3}, "HSE06": {"program": "our DFT code", "charge": 1, "energy_eV": 4.28, "by_charge_with_fermi_level_at_valence_band_top_eV": {"+1": 1.49, "−1": 10.49}}, "rev-vdW-DF2": {"program": "VASP, shifted towards our DFT code", "charge": 1, "energy_eV": 4.3}, "agreement": {"on_the_sign": "they agree", "spread_eV": 0.02, "spread_as_percent_of_the_mean_size": 0}}, "explaining_quantities": {"about": "These are for the first supercell, and the charges that came out stable, except those whose energy is only an estimate. Each functional relaxes from the last one's structure, and stops once it's predicted to gain under 8 meV more (16 in r²SCAN, after its first step), so distances may be a few hundredths of an Å off its own minimum, or still the last one's. One k-point can split bonds that should be equal, by as much as 6% for a soft centre in a narrow gap, and so a splitting of that size doesn't show a real distortion. A guest's move off its site may be false too. Orbitals are Kohn–Sham ones at the supercell's one k-point, which misses the band edges, and count from that functional's own valence-band top with no correction for the cell's charge, so they aren't transition levels. The nearest atoms needn't all be bonded.", "host_band_edges_on_r²SCAN's_structure_with_the_mean_potentials_aligned": {"r²SCAN": {"valence_band_top_eV": 0.0, "conduction_band_bottom_eV": 4.91}, "HSE06": {"valence_band_top_eV": -0.65, "conduction_band_bottom_eV": 4.95}}, "host_static_permittivity_in_r²SCAN_principal_values": [7.8, 7.8, 9.2], "r²SCAN": {"moments_and_shares": "within VASP's atomic spheres", "nearest_atoms_of_the_replaced_atom_Å": {"N": [1.89, 1.89, 1.89, 1.9]}, "by_charge": {"+1": {"no_atom_moved_in_this_functional": true, "nearest_atoms_Å": {"N": [2.03, 2.03, 2.03, 2.05]}, "guest_off_its_site_Å": 0.01, "largest_move_of_a_host_atom_Å": 0.15, "the_cell's_moment_μB": 0, "highest_filled_orbital": {"eV": -0.22, "percent_on_the_guest": 0}, "lowest_empty_orbital": {"eV": 4.7, "percent_on_the_guest": 27}}, "-1": {"nearest_atoms_Å": {"N": [2.15, 2.15, 2.15, 2.72]}, "guest_off_its_site_Å": 0.07, "largest_move_of_a_host_atom_Å": 0.89, "the_cell's_moment_μB": 0, "highest_filled_orbital": {"eV": 2.75, "percent_on_the_guest": 35}, "lowest_empty_orbital": {"eV": 5.28, "percent_on_the_guest": 33}}}}, "HSE06": {"moments_and_shares": "Hirshfeld's and Voronoi's, in our DFT code", "nearest_atoms_of_the_replaced_atom_Å": {"N": [1.89, 1.89, 1.89, 1.9]}, "by_charge": {"+1": {"nearest_atoms_Å": {"N": [2.01, 2.01, 2.01, 2.03]}, "guest_off_its_site_Å": 0.01, "largest_move_of_a_host_atom_Å": 0.13, "the_cell's_moment_μB": 0, "highest_filled_orbital": {"eV": -0.23, "percent_on_the_guest": 0}, "lowest_empty_orbital": {"eV": 5.69}}, "-1": {"nearest_atoms_Å": {"N": [2.14, 2.14, 2.14, 2.73]}, "guest_off_its_site_Å": 0.08, "largest_move_of_a_host_atom_Å": 0.91, "the_cell's_moment_μB": 0, "highest_filled_orbital": {"eV": 2.88, "percent_on_the_guest": 30}, "lowest_empty_orbital": {"eV": 5.97, "percent_on_the_guest": 20}}}}, "DD-RSH-CAM": {"moments_and_shares": "Hirshfeld's and Voronoi's, in our DFT code", "nearest_atoms_of_the_replaced_atom_Å": {"N": [1.89, 1.89, 1.89, 1.9]}, "by_charge": {"+1": {"nearest_atoms_Å": {"N": [2.01, 2.01, 2.01, 2.03]}, "guest_off_its_site_Å": 0.01, "largest_move_of_a_host_atom_Å": 0.13, "the_cell's_moment_μB": 0, "highest_filled_orbital": {"eV": -0.25, "percent_on_the_guest": 0}, "lowest_empty_orbital": {"eV": 6.69, "percent_on_the_guest": 17}}, "-1": {"nearest_atoms_Å": {"N": [2.13, 2.13, 2.13, 2.74]}, "guest_off_its_site_Å": 0.07, "largest_move_of_a_host_atom_Å": 0.91, "the_cell's_moment_μB": 0, "highest_filled_orbital": {"eV": 3.07, "percent_on_the_guest": 31}, "lowest_empty_orbital": {"eV": 6.92}}}}}, "structure": {"host": {"relaxed_in": "r²SCAN", "relaxed_by": "our DFT code", "cell": {"a": 3.107, "c": 4.979}, "sites": [["Al", "2b", "1/3", "2/3", 0], ["N", "2b", "1/3", "2/3", 0.3816]], "starting_structure": "a measured one from the Crystallography Open Database"}, "defect_in_r²SCAN": {"supercell_vectors_Å": [[7.768, 2.691, -4.979], [-1.554, 8.072, -4.979], [7.768, 2.691, 4.979]], "the_16_nearest_atoms_from_the_guest_by_charge_Å": {"+1": [["N", -0.01, 1.93, -0.63], ["N", -1.67, -0.96, -0.63], ["N", 1.67, -0.97, -0.63], ["N", 0.0, 0.0, 2.05], ["N", -0.01, 0.0, -3.03], ["Al", 1.58, -0.91, -2.54], ["Al", -1.59, -0.91, -2.54], ["Al", -0.01, 1.83, -2.54], ["Al", 1.59, -0.92, 2.56], ["Al", -0.01, 1.84, 2.56], ["Al", -1.59, -0.91, 2.56], ["Al", 1.58, 2.74, 0.02], ["Al", -1.58, -2.74, 0.02], ["Al", 3.16, 0.0, 0.02], ["Al", 1.58, -2.74, 0.02], ["Al", -3.17, 0.01, 0.02]], "-1": [["N", -1.71, -0.98, -0.84], ["N", 0.0, 1.98, -0.84], ["N", 1.72, -0.99, -0.82], ["N", 0.02, -0.01, 2.72], ["Al", -1.56, -2.68, -0.09], ["Al", 1.55, 2.69, -0.09], ["Al", -1.54, 2.71, -0.09], ["Al", -3.12, -0.02, -0.09], ["Al", -1.57, -0.91, 2.55], ["Al", 0.01, 1.81, 2.55], ["Al", 1.59, -2.7, -0.09], ["Al", 3.14, -0.02, -0.09], ["Al", 1.59, -0.92, 2.56], ["N", 0.01, 0.0, -3.24], ["Al", -1.56, -0.9, -2.69], ["Al", 1.57, -0.91, -2.69]]}}}, "notes": {"on all the methods": ["Charges from +1 to −3 were calculated, in a supercell of 64 atoms whose images lie 9.6 Å apart. There, at one mean-value k-point, away from Γ, VASP relaxed 49 defect structures with PBEsol, and then, with r²SCAN, the best at each charge that the defect held. A relaxation stops, often at its first step in the second functional, once it is predicted to gain under 4 meV more in the first or 8 meV in the second (16 after its first step), and that gain is counted. One that runs out of steps may have up to 50 meV left. The size correction (after Kumagai and Oba) uses a static permittivity of 7.8 to 9.2 by axis. Of the structures in PBEsol, 24 began from random distortions, at charges of +1, 0, −1 and −2. Where PBEsol left other forms near the best there, the lowest few were relaxed in r²SCAN too. Last, five in PBEsol began from the best structure of a nearby charge. That stage found no clearly lower state that is counted. Afterwards the best structure was relaxed again in r²SCAN with another net moment: 0 μB at −3. Such starting structures were picked by the spins that a hybrid or a second code had found in a first pass, by close d orbitals, or by the next charge's new spin. That gave a lower state, in the first supercell by 0.11 eV at −3 (from 2 to 0 μB).", "Only the nearest neighbours are listed, so longer bonds may be left out.", "Every value leaves out spin–orbit coupling, which in r²SCAN hardly changes the host's gap.", "The host was relaxed with its symmetry kept. On a coarser k-mesh that both codes took, VASP's gap with the supercell's PAW files differs from our DFT code's in HSE06 by −0.013 eV (−0.2%), and in DD-RSH-CAM by −0.056 eV (−0.9%). The conduction-band bottom is set by our DFT code's gap, so depths below it from VASP's cells would change by as much against VASP's own.", "DD-RSH-CAM's share of exact exchange comes from the electronic permittivity in r²SCAN, and wasn't made self-consistent. Fitted to the screening in the random-phase approximation on r²SCAN's bands, its inverse range is 1.43 Å⁻¹.", "The search can still miss a lower structure. In 91 settled defects of a random sample, twelve further random starting structures at each charge that they held lowered the least energy at some Fermi level by over 0.1 eV in 11, in r²SCAN's first supercell. The median of those falls was 0.4 eV (17% of the gap), and the largest 1.9 eV. Counting unstable charges too, 27 of 424 states fell by over 0.1 eV. This record's values include no such further random structures.", "To scale any error here, 0.1 eV is 1.8% of this crystal's gap in HSE06. The tests and other runs of ours that the methods' notes cite mostly used earlier builds of the programs."], "on r²SCAN": ["Aligned by the mean electrostatic potential, HSE06's valence-band top lies 0.65 eV below r²SCAN's, and its conduction-band bottom 0.04 eV above r²SCAN's, whose gap is 4.91 eV with the supercell's settings. Unless it is said below, a deep level stays put while those edges move, so its depth changes by that edge's shift.", "With r²SCAN, VASP also relaxed the states that are stable or nearly so in a larger supercell, of 156 atoms whose images lie 12.3 Å apart, and corrected them likewise. That changed their energies by −0.05 eV at +1, −0.04 eV at 0 and +0.08 eV at −1. The results include those changes, while the structures and the relaxation that follows a capture are the first cell's. Any other charge takes the change of the nearest one that was repeated. Counting from the valence-band top, the first cell alone gave (+1/−1) at 4.50 eV.", "The level (+1/−1) takes more than one electron at once (negative U), and there the charge 0 lies 0.15 eV higher.", "At a charge of +1, it has 4 N at 2.04 Å, where Al had 4 N at 1.89 Å. At a charge of −1, it has 3 N at 2.15 Å, where Al had 4 N at 1.89 Å (of which 1 N is now 2.72 Å away), and one N atom has moved 0.9 Å away from the defect's site.", "At a charge of −1 the defect can capture a hole from the valence-band top, which frees 4.41 eV. The atoms then move, by 2.6 amu^½ Å in mass-weighted distance, and give 1.09 eV to phonons, so the emission peaks at 3.32 eV. Of that relaxation, 0.24 eV is the correction for the cell's size, mostly for the ions' polarisation beyond it. The motion and its forces are only those within the cell. By the forces that set off that motion, the phonons' mean energy is 63 meV, and so the Huang–Rhys factor is 17. That makes the band 0.61 eV wide at half its height in the cold, and 0.67 eV at 300 K. The two states' parabolas cross 2.5 eV up, which is the classical barrier to capture without light. Any error in HSE06's gap passes into these energies. That isn't among the levels above, since the state at a charge of 0 misses being stable by 0.15 eV where it comes nearest. In that state, with one unpaired electron and 88% of the atoms' spin on one Sn and four N, it has 4 N at 2.12 to 2.22 Å, where Al had 4 N at 1.89 Å. Stiff modes rule the phonons' mean energy, so the Huang–Rhys factor is a lower bound. In our tests of an earlier version of this method in GaN, emission peaks were 0.15 to 0.9 eV too low, or 4 to 26% of its gap.", "N₂ is taken as no richer than at 1000 K and 1 bar, and all else is at 0 K. With the Fermi level less than 0.73 eV above the valence-band top its energy is below zero, so it would form until it had pushed the Fermi level back.", "HSE06 often makes so wide a gap too narrow, by a few tenths of an eV or, in the widest, by over 2 eV, so levels may lie further from one edge or both than is given, and one just inside the true gap may be missed. The edges' error also passes into the formation energies of charged states, and of those with a shallow or localised carrier.", "The chemical potentials rest on energies at 0 K in r²SCAN, by our DFT code, of the elements, the host and any competing phases, each relaxed within its symmetry and searched for lower magnetic states in small cells. Those phases were picked from lists of known and predicted crystals by earlier calculations and learned potentials' estimates, so one may have been missed. Unmeasured cells that seem to be only the host with a little of the guest weren't counted."], "on HSE06": ["Our DFT code then relaxed the perfect cell and six of the defect's structures in HSE06, on the same lattice. The perfect cell's atoms hardly moved. The valence-band top and the gap of 5.60 eV are HSE06's by our DFT code for the crystal's own cell, whose atoms were relaxed likewise, but on a k-mesh and with its symmetry kept. That hardly changed the gap.", "At each structure's end our DFT code searched for a lower electronic state, with the net spin free. The atoms were held in that search, so it can miss a state that is lower only once they have moved. For the states that count it found none more than 0.03 eV lower.", "With r²SCAN, VASP also relaxed the states that are stable or nearly so in a larger supercell, of 156 atoms whose images lie 12.3 Å apart, and corrected them likewise. That changed their energies by −0.05 eV at +1, −0.04 eV at 0 and +0.08 eV at −1. HSE06 wasn't run in that cell, and its energies at those charges are given the same changes. Any other charge takes the change of the nearest one that was repeated.", "As the Fermi level rises through the gap, the defect's charge goes from +1 to −1. (+1/−1) lies 4.50 eV above the valence-band top and 1.10 eV below the conduction-band bottom. It takes more than one electron at once (negative U), and there the charge 0 lies 0.24 eV higher.", "Counting from the valence-band top, the study from r²SCAN's energies, in the same gap, has (+1/−1) at 4.56 eV.", "At a charge of +1, it has 4 N at 2.02 Å, where Al had 4 N at 1.89 Å. At a charge of −1, it has 3 N at 2.14 Å, where Al had 4 N at 1.89 Å (of which 1 N is now 2.73 Å away), and one N atom has moved 0.9 Å away from the defect's site.", "The defect's own relaxation in HSE06 gained 0.01 eV at +1, 0.00 eV at 0, 0.01 eV at −1, 0.01 eV at −2 and 0.01 eV at −3.", "The following capture's numbers are only for information, and aren't settled, since one of its two states isn't counted as stable. At a charge of −1 the defect can capture a hole from the valence-band top, which frees 4.26 eV. The atoms then move, by 2.6 amu^½ Å in mass-weighted distance, and give 1.14 eV to phonons, so the emission peaks at 3.12 eV. Of that relaxation, 0.24 eV is the correction for the cell's size, mostly for the ions' polarisation beyond it. The motion and its forces are only those within the cell. By the forces that set off that motion, the phonons' mean energy is 63 meV, and so the Huang–Rhys factor is 18. That makes the band 0.63 eV wide at half its height in the cold, and 0.69 eV at 300 K. The two states' parabolas cross 2.1 eV up, which is the classical barrier to capture without light. Any error in HSE06's gap passes into these energies. This capture is at the level (0/−1), 4.26 eV above the valence-band top and 1.33 eV below the conduction-band bottom. That isn't among the levels above, since the state at a charge of 0 misses being stable by 0.24 eV where it comes nearest. In that state, with one unpaired electron and 55% of the atoms' spin on one Sn and two N, it has 4 N at 2.11 to 2.23 Å, where Al had 4 N at 1.89 Å.", "HSE06 often makes so wide a gap too narrow, by a few tenths of an eV or, in the widest, by over 2 eV, so levels may lie further from one edge or both than is given, and one just inside the true gap may be missed."], "on DD-RSH-CAM": ["Our DFT code then relaxed the perfect cell and seven of the defect's structures in DD-RSH-CAM, on the same lattice. The perfect cell's atoms hardly moved. The valence-band top and the gap of 6.40 eV are DD-RSH-CAM's by our DFT code for the crystal's own cell, whose atoms were relaxed likewise, but on a k-mesh and with its symmetry kept. That hardly changed the gap. DD-RSH-CAM's share of exact exchange falls from 100% at short range to 24% at long range, which is the inverse of the crystal's electronic permittivity, and is half way between at 0.3 Å.", "At each structure's end our DFT code searched for a lower electronic state, with the net spin free. The atoms were held in that search, so it can miss a state that is lower only once they have moved. For the states that count it found none more than 0.03 eV lower.", "With r²SCAN, VASP also relaxed the states that are stable or nearly so in a larger supercell, of 156 atoms whose images lie 12.3 Å apart, and corrected them likewise. That changed their energies by −0.05 eV at +1, −0.04 eV at 0 and +0.08 eV at −1. DD-RSH-CAM wasn't run in that cell, and its energies at those charges are given the same changes. Any other charge takes the change of the nearest one that was repeated.", "As the Fermi level rises through the gap, the defect's charge goes from +1 to −1. (+1/−1) lies 5.16 eV above the valence-band top and 1.23 eV below the conduction-band bottom. It takes more than one electron at once (negative U), and there the charge 0 lies 0.24 eV higher.", "Counting from the valence-band top, the study from r²SCAN's energies, in HSE06's gap of 5.6 eV, has (+1/−1) at 4.56 eV. That puts (+1/−1) 1.04 eV below HSE06's conduction-band bottom.", "At a charge of +1, it has 4 N at 2.02 Å, where Al had 4 N at 1.89 Å. At a charge of −1, it has 3 N at 2.13 Å, where Al had 4 N at 1.89 Å (of which 1 N is now 2.74 Å away), and one N atom has moved 0.9 Å away from the defect's site.", "The defect's own relaxation in DD-RSH-CAM gained 0.01 eV at +1, 0.01 eV at 0, 0.01 eV at −1, 0.01 eV at −2 and 0.02 eV at −3.", "The following capture's numbers are only for information, and aren't settled, since one of its two states isn't counted as stable. At a charge of −1 the defect can capture a hole from the valence-band top, which frees 4.92 eV. Of that relaxation, 0.24 eV is the correction for the cell's size, mostly for the ions' polarisation beyond it. The motion and its forces are only those within the cell. By the forces that set off that motion, the phonons' mean energy is 64 meV, and so the Huang–Rhys factor is 19. That makes the band 0.65 eV wide at half its height in the cold, and 0.70 eV at 300 K. The two states' parabolas cross 2.9 eV up, which is the classical barrier to capture without light. Any error in DD-RSH-CAM's gap passes into these energies. This capture is at the level (0/−1), 4.92 eV above the valence-band top and 1.48 eV below the conduction-band bottom. That isn't among the levels above, since the state at a charge of 0 misses being stable by 0.24 eV where it comes nearest. In that state, with one unpaired electron and 75% of the atoms' spin on one Sn and four N, it has 4 N at 2.10 to 2.23 Å, where Al had 4 N at 1.89 Å."]}, "run_times": ["HSE06 single point, with a search for lower states, in our DFT code (64 atoms): 76 s on 8 vCPUs (AMD EPYC).", "HSE06 relaxation, with a search for lower states, in our DFT code, 7 runs (64 atoms): 37 to 444 s each on 8 vCPUs (AMD EPYC, Intel Xeon).", "HSE06 band edges of the host in our DFT code, 2 runs (4 atoms): 5 to 7 s each on 16 vCPUs (AMD EPYC, Intel Xeon).", "HSE06 relaxation of the host's own cell in our DFT code (4 atoms): 16 s on 8 vCPUs (Intel Xeon).", "DD-RSH-CAM single point, with a search for lower states, in our DFT code (64 atoms): 127 s on 8 vCPUs (AMD EPYC).", "DD-RSH-CAM relaxation, with a search for lower states, in our DFT code, 8 runs (64 atoms): 60 to 605 s each on 8 vCPUs (AMD EPYC, Intel Xeon).", "DD-RSH-CAM band edges of the host in our DFT code (4 atoms): 6 s on 16 vCPUs (AMD EPYC).", "DD-RSH-CAM relaxation of the host's own cell in our DFT code (4 atoms): 20 s on 8 vCPUs (Intel Xeon).", "HSE06 single point, with a search for lower states, in our DFT code (64 atoms): 18 s on one H200.", "DD-RSH-CAM single point, with a search for lower states, in our DFT code (64 atoms): 25 s on one H200.", "HSE06 single point of a reference in our DFT code, 2 runs (1 to 2 atoms): 12 to 26 s each on 8 vCPUs (AMD EPYC).", "r²SCAN single point, with a search for lower states, in our DFT code, 3 runs (64 atoms): 32 to 52 s each on 8 vCPUs (AMD EPYC, Intel Xeon).", "r²SCAN single point of a reference in our DFT code, 2 runs (1 to 2 atoms): 3 to 5 s each on 8 vCPUs (AMD EPYC).", "G₀W₀ of the host in our DFT code (4 atoms): 4 s on 16 vCPUs (AMD EPYC).", "G₀W₀ of a doped supercell in our DFT code, 2 runs (64 atoms): 20 to 53 s each on 16 vCPUs (AMD EPYC)."]}